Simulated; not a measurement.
{"formula": "Cs2ZrTe3O12", "space_group": "R-3m", "property": "effective masses", "method": {"name": "r²SCAN without spin–orbit coupling or phonons, as the bare bands' conductivity masses, averaged over each edge's carriers at 300 K", "program": "The DFT code and BoltzTraP2 26.3.1", "known_error": "In our tests against HSE06 with spin–orbit coupling, r²SCAN's mean masses were 8% off for the electrons of 12 semiconductors and 13% off for the holes of nine, which were mostly too light."}, "notes": ["A carrier's mass is the harmonic mean over directions.", "The distance to the next band is the least at one k-point, among the states within 0.1 eV of the edge.", "Coordinates of k are in the reciprocal axes of the conventional cell.", "The remaining notes are on the crystal's structure and ground state.", "The gap in r²SCAN is typically 20 to 30% too narrow, by our tests."], "structure": {"cell": {"a": 7.257, "c": 18.295}, "sites": [["Cs", "6c", 0, 0, 0.3742], ["Zr", "3a", 0, 0, 0], ["Te", "9d", 0.5, 0, 0.5], ["O", "18h", 0.1305, 0.8695, 0.1877], ["O", "18h", 0.1334, 0.8666, 0.9331]], "relaxed_in": "r²SCAN", "starting_structure": "a calculated one from the Alexandria database"}, "values": {"electron_mass_mₑ": 0.5, "electron_masses_by_direction_mₑ": {"in the ab plane": 0.52, "along c": 0.47}, "electron_density_of_states_mass_mₑ": 0.49, "effective_density_of_conduction_states_at_300_K_per_cm3": 8.6e+18, "conduction_bottom_at": "Γ", "distance_to_the_next_conduction_band_eV": 2.83, "hole_mass_mₑ": 2.9, "hole_masses_by_direction_mₑ": {"in the ab plane": 6.0, "along c": 1.4}, "hole_density_of_states_mass_mₑ": 8.2, "effective_density_of_valence_states_at_300_K_per_cm3": 5.9e+20, "valence_top_at": "near k = (0.14, 0.06, 1.46)", "distance_to_the_next_valence_band_eV": 0.0}, "ground_state": {"method": "r²SCAN", "program": "dft", "energy_above_hull_meV_per_atom": 0, "magnetic_order": "none"}, "run_times": {"this_property": ["r²SCAN single point with band energies, 2 runs (18 atoms, 50 k-points): 15 s (bands at 1 k-point) and 23 s (bands at 32 k-points) on 4 vCPUs (Intel Xeon).", "r²SCAN single point with band energies, 4 runs (18 atoms, 50 k-points): from 16 s (bands at 320 k-points) to 29 s (bands at 254 k-points) on 16 vCPUs, summing to 93 s.", "BoltzTraP2, band interpolation and Boltzmann transport (18 atoms, 5 bands, 442 irreducible k-points): 6 s on 4 vCPUs (AMD EPYC).", "Together these used 28 vCPU-minutes."]}}